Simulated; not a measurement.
{"formula": "Zr3Co2Zn9", "space_group": "Immm", "property": "electric field gradients and quadrupole couplings", "method": {"name": "r²SCAN", "program": "dft", "known_error": "In our tests on 74 crystals, none a known magnet or with a U, 83 quadrupole couplings lay typically 10% from the measured ones, but small ones can be far off, and in four salts with nearly degenerate d orbitals Fe's Mössbauer splittings were mostly 1.6 to 3 times too large."}, "notes": ["The gradients are for atoms at rest. Vzz is the tensor's principal value of largest size. A coupling is the size of eQVzz/h, for the isotope's tabulated quadrupole moment Q (Stone, IAEA, INDC(NDS)-0833, 2021). A site's number counts its element's sites in the structure's order.", "The gradients are those of the magnetic state, whose order, uneven filling of the orbitals or slight distortion can give a site a gradient or an asymmetry that the structure's symmetry forbids. Where it makes a site's atoms differ, the largest is given. An NQR line leaves out the hyperfine field of that order, which would split it.", "The remaining notes are on the crystal's structure and ground state.", "r²SCAN puts the magnetic metals Cr, Fe and Co too low in energy beside many of their compounds, so one that has been made can seem unstable, most of all where that element is among its competing phases.", "r²SCAN can give a metal moments that are too large, or that the real one lacks, and can choose the wrong order."], "caution": "Some of these results are doubtful; see the notes after them.", "structure": {"cell": {"a": 4.192, "b": 9.001, "c": 11.342}, "sites": [["Zr", "2a", 0, 0, 0], ["Zr", "4i", 0, 0, 0.3022], ["Co", "4h", 0, 0.1582, 0.5], ["Zn", "2d", 0.5, 0, 0.5], ["Zn", "8l", 0, 0.2771, 0.1313], ["Zn", "8l", 0, 0.3649, 0.3532]], "relaxed_in": "r²SCAN", "starting_structure": "a calculated one from the Alexandria database"}, "values": {"sites": {"Zr1": {"Vzz_1e21_V_per_m2": -10.1, "asymmetry": 0.04, "isotope": "91Zr", "quadrupole_coupling_size_MHz": 42.8, "highest_NQR_line_MHz": 12.8}, "Zr2": {"Vzz_1e21_V_per_m2": -10.1, "asymmetry": 0.13, "isotope": "91Zr", "quadrupole_coupling_size_MHz": 42.8, "highest_NQR_line_MHz": 12.8}, "Co": {"Vzz_1e21_V_per_m2": -2.21, "asymmetry": 0.95, "Vzz_axis": "along c", "isotope": "59Co", "quadrupole_coupling_size_MHz": 22.5, "highest_NQR_line_MHz": 4.35}, "Zn1": {"Vzz_1e21_V_per_m2": -5.59, "asymmetry": 0.28, "isotope": "67Zn", "quadrupole_coupling_size_MHz": 16.5, "highest_NQR_line_MHz": 4.87}, "Zn2": {"Vzz_1e21_V_per_m2": 4.81, "asymmetry": 0.24, "isotope": "67Zn", "quadrupole_coupling_size_MHz": 14.2, "highest_NQR_line_MHz": 4.21}, "Zn3": {"Vzz_1e21_V_per_m2": 4.16, "asymmetry": 0.19, "isotope": "67Zn", "quadrupole_coupling_size_MHz": 12.3, "highest_NQR_line_MHz": 3.65}}}, "ground_state": {"method": "r²SCAN", "program": "dft", "energy_above_hull_meV_per_atom": 50, "magnetic_order": "ferromagnetic", "kind_of_order_is_decided_in_this_method": false}, "notes_on_the_results": {"notes": ["By Löwdin's projections, Co's d orbitals hold 7.96 electrons, and dxy + dx²−y² − (dxz + dyz)/2 − dz² is −0.09, with z along the axis of Vzz. These counts move charge from anions to cations, so they compare only between sites with like neighbours, and to about 0.03 electron. A positive imbalance makes Vzz more positive, but uneven p orbitals, which aren't counted, often outweigh it.", "At Zr1, Zr2, Zn1, Zn2 and Zn3, a coarser mesh of k-points may change the gradient by up to a quarter, or by 0.04 × 10²¹ V/m² where it is small.", "Where the asymmetry is near 1, Vzz's sign and axis say little.", "The remaining notes are on the crystal's structure and ground state.", "The magnetic order is undecided, since the lowest states are too close to rank with confidence."]}, "run_times": {"this_property": ["r²SCAN single point with electric field gradients, 2 runs (14 atoms, spin-polarised): 40 s (432 k-points) and 4.3 min (864 k-points) on 16 vCPUs.", "r²SCAN single point (14 atoms, 576 k-points, spin-polarised): 2.8 min on 16 vCPUs (Intel Xeon).", "Together these used 2.1 vCPU-hours."]}}